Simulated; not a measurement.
{"formula": "Hf2Pd2GaSb", "space_group": "I-42d", "property": "relaxed structure and formation energy", "method": {"name": "r²SCAN", "program": "dft", "known_error": "On alloys and other crystals with few anions or none in our tests, it missed measured formation enthalpies by 0.05 eV per atom and volumes by 1.5% on average. Its competing phases and elements may have used one too. Put on one zero, their energies agreed within 0.13 meV per atom in nine of ten, but about one magnetic run in fifty ended in another state."}, "notes": ["A learned potential took the relaxation's first steps, and DFT finished it. No distortion of lower symmetry was looked for, except any that an order of spins or orbitals brings, so the crystal may be unstable against one.", "The values with spin–orbit coupling rest on a further run, with no atom moved. All the others leave it out.", "The hull is built from a list of measured and predicted phases of these elements, in the same method. Most of those were relaxed by a learned potential and then loosely by DFT, which in a few left the potential's cell as it was.", "In our tests the cohesive energies of 22 transition metals missed by 0.4 eV per atom on average, and a compound carries its elements' errors in proportion.", "Our list of phases has no other structure of this formula, so none was compared.", "In an intermetallic compound, boride, carbide or silicide of a transition metal, the gap in r²SCAN can be too wide as well as too narrow."], "caution": "Some of these results are doubtful; see the notes after them.", "values": {"formation_energy_eV_per_atom": -0.767, "energy_above_hull_meV_per_atom": 0, "cohesive_energy_eV_per_atom": 5.15, "band_gap_eV": 0.53, "gap_is_direct": true, "least_direct_gap_eV": 0.53, "density_g_per_cm3": 10.47, "volume_Å3_per_atom": 20.13, "magnetic_order": "none", "formation_energy_with_spin_orbit_eV_per_atom": -0.765, "band_gap_with_spin_orbit_eV": 0.53, "least_direct_gap_with_spin_orbit_eV": 0.53, "dimensions_of_bonding": 3, "is_polar": false, "nearest_neighbours_Å": {"Hf–Pd": 2.64, "Pd–Ga": 2.69, "Pd–Sb": 2.71}, "neighbours": {"Hf": "4 Pd (2 at 2.64 and 2 at 2.76 Å), 3 Ga (1 at 3.03 and 2 at 3.12 Å) and 3 Sb (2 at 3.12 and 1 at 3.19 Å)", "Pd": "4 Hf (2 at 2.64 and 2 at 2.76 Å), 2 Ga at 2.69 Å and 2 Sb at 2.71 Å", "Ga": "4 Pd at 2.69 Å and 6 Hf (2 at 3.03 and 4 at 3.12 Å)", "Sb": "4 Pd at 2.71 Å and 6 Hf (4 at 3.12 and 2 at 3.19 Å)"}, "lowest_mixture_of_other_formulas": [{"formula": "HfPdGa", "space_group": "P-62c", "share_of_atoms": 0.5, "formation_energy_eV_per_atom": -0.749, "structure_is_from": "the Materials Project"}, {"formula": "Hf3Pd4Sb4", "space_group": "I-42m", "share_of_atoms": 0.262, "formation_energy_eV_per_atom": -0.753, "structure_is_from": "OQMD"}, {"formula": "HfSb", "space_group": "Cmcm", "share_of_atoms": 0.143, "formation_energy_eV_per_atom": -0.624, "structure_is_from": "the Materials Project"}, {"formula": "HfPd3", "space_group": "P6_3/mmc", "share_of_atoms": 0.095, "formation_energy_eV_per_atom": -0.881, "structure_is_from": "the Materials Project"}], "energy_above_that_mixture_meV_per_atom": -22}, "structure": {"cell": {"a": 6.235, "c": 12.431}, "sites": [["Hf", "8c", 0, 0, 0.2435], ["Pd", "8d", 0.2469, 0.25, 0.125], ["Ga", "4a", 0, 0, 0], ["Sb", "4b", 0, 0, 0.5]], "relaxed_in": "r²SCAN", "before_relaxation": {"source": "a calculated one from the Open Quantum Materials Database", "space_group": "I-42d", "cell": {"a": 6.265, "c": 12.517}, "sites": [["Hf", "8c", 0, 0, 0.2432], ["Pd", "8d", 0.2481, 0.25, 0.125], ["Ga", "4a", 0, 0, 0], ["Sb", "4b", 0, 0, 0.5]]}}, "notes_on_the_results": {"notes": ["With a gap as narrow as this crystal's, r²SCAN can put the wrong valley lowest, as it does in Ge.", "The formation energy is relative to hcp Hf, fcc Pd (ferromagnetic in r²SCAN, unlike the real metal; the moments lower it by about 10 meV per atom), α-Ga and rhombohedral Sb.", "The relaxed crystal is itself among the listed phases, one from OQMD.", "No moments survive from a start with parallel spins.", "The band gap is direct, at Γ."]}, "run_times": {"relaxation_and_ground_state": ["The learned potential PET-MAD, first guess at the structure, which DFT may not use (12 atoms): 12 s on 4 vCPUs (AMD EPYC).", "r²SCAN single point, 4 runs (12 atoms): from 15 s (75 k-points) to 26 s (6×6×6 k-mesh) on 4 vCPUs (AMD EPYC), summing to 88 s.", "r²SCAN relaxation (12 atoms, 75 k-points, 4 steps): 24 s on 4 vCPUs (AMD EPYC).", "r²SCAN single point with band energies, 3 runs (12 atoms, 5×5×5 k-mesh): from 30 s (bands at 20 k-points) to 46 s (bands at 61 k-points) on 4 vCPUs (AMD EPYC), summing to 1.8 min.", "r²SCAN+SOC single point with band energies (12 atoms, 75 k-points, bands at 9 k-points): 29 s on 16 vCPUs (AMD EPYC).", "Together these used 23 vCPU-minutes."]}}